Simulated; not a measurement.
{"formula": "Ba6AsN2Br3", "space_group": "C2/m", "property": "relaxed structure and formation energy", "method": {"name": "r²SCAN+rVV10", "program": "dft"}, "notes": ["A learned potential took the relaxation's first steps, and DFT finished it. No distortion of lower symmetry was looked for, except any that an order of spins or orbitals brings, so the crystal may be unstable against one.", "The hull is built from a list of measured and predicted phases of these elements, in the same method. Most of those were relaxed by a learned potential and then loosely by DFT, which in a few left the potential's cell as it was.", "A label such as Ba1 counts that element's sites, in the structure's order.", "Our list of phases has no other structure of this formula, so none was compared.", "The gap in r²SCAN+rVV10 is typically 20 to 30% too narrow, by our tests."], "structure": {"cell": {"a": 7.443, "b": 12.927, "c": 8.292, "beta": 107.82}, "sites": [["Ba", "4i", 0.3068, 0, 0.8073], ["Ba", "8j", 0.2514, 0.1864, 0.1949], ["As", "2a", 0, 0, 0], ["N", "4g", 0, 0.3316, 0], ["Br", "2d", 0, 0.5, 0.5], ["Br", "4h", 0, 0.156, 0.5]], "relaxed_in": "r²SCAN+rVV10", "before_relaxation": {"source": "a calculated one from the Alexandria database", "space_group": "C2/m", "cell": {"a": 7.589, "b": 13.157, "c": 8.426, "beta": 107.79}, "sites": [["Ba", "4i", 0.3036, 0, 0.8071], ["Ba", "8j", 0.2496, 0.1848, 0.1935], ["As", "2a", 0, 0, 0], ["N", "4g", 0, 0.3322, 0], ["Br", "2d", 0, 0.5, 0.5], ["Br", "4h", 0, 0.1594, 0.5]]}}, "values": {"formation_energy_eV_per_atom": -1.599, "energy_above_hull_meV_per_atom": 28, "cohesive_energy_eV_per_atom": 4.14, "band_gap_eV": 1.41, "gap_is_direct": true, "least_direct_gap_eV": 1.41, "density_g_per_cm3": 5.1, "volume_Å3_per_atom": 31.65, "magnetic_order": "none", "dimensions_of_bonding": 3, "is_polar": false, "nearest_neighbours_Å": {"Ba–N": 2.79, "Ba–As": 3.16, "Ba–Br": 3.29}, "neighbours": {"Ba1": "2 N at 2.82 Å (101° apart), 1 As at 3.16 Å and 3 Br (1 at 3.29 and 2 at 3.49 Å) [BaN₂AsBr₃ octahedron, angles 70 to 101°]", "Ba2": "2 N at 2.79 and 2.81 Å (100° apart), 1 As at 3.17 Å and 3 Br (1 at 3.33, 1 at 3.57 and 1 at 3.60 Å) [BaN₂AsBr₃ octahedron, angles 72 to 100°]", "As": "6 Ba (2 at 3.16 and 4 at 3.17 Å)", "N": "6 Ba (2 at 2.79, 2 at 2.81 and 2 at 2.82 Å)", "Br1": "6 Ba (2 at 3.29 and 4 at 3.57 Å)", "Br2": "6 Ba (2 at 3.33, 2 at 3.49 and 2 at 3.60 Å)"}, "shortest_distances_of_other_pairs_Å": {"Ba–Ba": 3.59}, "lowest_mixture_of_other_formulas": [{"formula": "Ba2NBr", "space_group": "R-3m", "share_of_atoms": 0.667, "formation_energy_eV_per_atom": -1.494, "structure_is_from": "the Materials Project"}, {"formula": "Ba2AsBr", "space_group": "R-3m", "share_of_atoms": 0.333, "formation_energy_eV_per_atom": -1.892, "structure_is_from": "OQMD"}], "energy_above_that_mixture_meV_per_atom": 28}, "notes_on_the_results": {"notes": ["Through its 1 As, 2 N and 3 Br, each Ba shares edges with 12 Ba, and corners with 6 Ba (Ba–N/As/Br–Ba 167 to 180°).", "The formation energy is relative to bcc Ba, grey As, N₂ molecules and solid Br₂.", "No moments survive from a start with parallel spins.", "The band gap is direct, at the zone-boundary point k = (0.5, 0.5, −0.5). Here k is in the reciprocal axes of the conventional cell."], "on_the_method": {"known_error": "On compounds with a large volume per atom in our tests, it missed measured formation enthalpies by 0.06 eV per atom and volumes by 1.7% on average. Its competing phases and elements may have used any of our builds. Put on one zero, their energies agreed within 0.13 meV per atom in nine of ten, but about one magnetic run in fifty ended in another state."}}, "run_times": {"relaxation_and_ground_state": ["The learned potential PET-MAD, first guess at the structure, which DFT may not use (12 atoms): 15 s on 4 vCPUs (Intel Xeon).", "r²SCAN+rVV10 single point (12 atoms, 3×3×3 k-mesh, spin-polarised): 25 s on 4 vCPUs (Intel Xeon).", "r²SCAN+rVV10 single point (12 atoms, 100 k-points): 11 s on 16 vCPUs (Intel Xeon).", "r²SCAN+rVV10 relaxation (12 atoms, 3×3×3 k-mesh, 5 steps): 8 s on 16 vCPUs (Intel Xeon).", "r²SCAN+rVV10 single point with band energies, 2 runs (12 atoms, 3×3×3 k-mesh): 9 s (bands at 48 k-points) and 12 s (bands at 78 k-points) on 16 vCPUs (Intel Xeon).", "r²SCAN+rVV10 single point with band energies (12 atoms, 3×3×3 k-mesh, bands at 17 k-points): 17 s on 4 vCPUs (Intel Xeon).", "Together these used 14 vCPU-minutes."]}}